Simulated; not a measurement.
{"formula": "SrSnGe2S6", "space_group": "C2/c", "property": "orbital make-up of the electronic states", "method": {"name": "r²SCAN+rVV10, with Löwdin's projections of the states", "program": "our DFT code", "known_error": "In our tests on 61 crystals, our DFT code and VASP agreed within 0.05 eV on a centre and 1 point on a share nine times in ten, but another choice of orbitals often changes a share by 10 to 60% of itself, and typically moves a centre by 0.1 eV, or by 0.3 for an early metal's d and 0.7 for a metal's p."}, "notes": ["Our DFT code projects the states on free atoms' orbitals, made orthogonal by Löwdin's method, and our own script averages over energy, so counts and shares are approximate.", "A shell's centre is the mean energy of the middle 80% of its filled states, over all its element's atoms, and its marks are the means around their 10% and 90% points. Its count includes its share of the bonds, so a formally empty shell has one too.", "Energies are from the valence-band top, and states are counted down to −17 eV. A shell may have gaps between its marks, so its centre is a mean and needn't be a level. Weight in a distant band can pull a mark far out, and the centre too.", "The shares of the highest filled and the lowest empty state are means over any states that are degenerate with them. Those within 0.3 eV can differ, since a flatter band nearby can outweigh that state.", "The rest of the states lies in shells that aren't named, such as most elements' outer s, or in no orbital, as between the atoms. Most metals' empty p shells aren't projected on, so their neighbours' counts and shares take in part of that weight.", "The empty d shell of Sr is projected on for the shares, and not for the counts.", "The d shell of Sr is wide enough to take in part of the neighbours' states, so its weight in the filled states can be too high.", "These states are calculated without spin–orbit coupling, which would split Sn 5p.", "The remaining notes are on the crystal's structure and ground state.", "The gap in r²SCAN+rVV10 is typically 20 to 30% too narrow, by our tests."], "values": {"filled_shells": {"Sn 5s": {"electrons_per_atom": 1.9, "centre_eV": -5.01, "lower_mark_eV": -8.3, "upper_mark_eV": -0.3}, "Sn 5p": {"electrons_per_atom": 1.5, "centre_eV": null, "lower_mark_eV": null, "upper_mark_eV": -1.2}, "Ge 4s": {"electrons_per_atom": 1.2, "centre_eV": -10.3, "lower_mark_eV": -14.3, "upper_mark_eV": -6.3}, "Ge 4p": {"electrons_per_atom": 2.1, "centre_eV": null, "lower_mark_eV": null, "upper_mark_eV": -2.7}, "S 3p": {"electrons_per_atom": 4.7, "centre_eV": -2.42, "lower_mark_eV": -5.7, "upper_mark_eV": -0.7}}, "shares_within_0.3_eV_of_the_valence_band_top_percent": {"S 3p": 73, "Sn 5s": 17, "Sn 5p": 4, "Sr 4d": 2, "Ge 4p": 1, "the rest": 2}, "shares_within_0.3_eV_of_the_conduction_band_bottom_percent": {"S 3p": 39, "Ge 4s": 24, "Sn 5p": 11, "Ge 4p": 11, "Sr 4d": 3, "the rest": 12}, "shares_of_the_highest_filled_state_percent": {"S 3p": 72, "Sn 5s": 18, "Sn 5p": 3, "Ge 4p": 3, "Sr 4d": 1, "the rest": 3}, "shares_of_the_lowest_empty_state_percent": {"S 3p": 38, "Ge 4s": 23, "Sn 5p": 14, "Ge 4p": 10, "Sr 4d": 2, "the rest": 12}}, "structure": {"cell": {"a": 13.066, "b": 11.528, "c": 6.978, "beta": 107.05}, "sites": [["Sr", "4e", 0, 0.1149, 0.25], ["Sn", "4e", 0, 0.7066, 0.25], ["Ge", "8f", 0.2131, 0.4138, 0.2334], ["S", "8f", 0.1104, 0.0961, 0.6762], ["S", "8f", 0.1429, 0.448, 0.4947], ["S", "8f", 0.1512, 0.2454, 0.1221]], "relaxed_in": "r²SCAN+rVV10", "starting_structure": "a calculated one from the Alexandria database"}, "ground_state": {"method": "r²SCAN+rVV10", "program": "our DFT code", "energy_above_hull_meV_per_atom": 94, "magnetic_order": "none"}, "notes_on_the_results": {"notes": ["Part of Sn 5p lies far down, among the s bands, which pull its lower mark down to −12.0 eV, and can pull its centre too, which comes out at −3.75 eV, so neither is given as a value.", "Part of Ge 4p lies far down, among the s bands, which pull its lower mark down to −12.8 eV, and can pull its centre too, which comes out at −6.44 eV, so neither is given as a value."]}, "run_times": {"this_property": ["Our DFT code, r²SCAN+rVV10 single point with density of states, 2 runs (20 atoms, 36 k-points, 441-point k-mesh for the density of states): 55 to 59 s each on 16 vCPUs (AMD EPYC).", "Of these, the runs added for the analysis of the shells (methods run: r²SCAN+rVV10) used 16 vCPU-minutes.", "Of these, the runs added for the analysis of the band edges (methods run: r²SCAN+rVV10) used 15 vCPU-minutes.", "A calculation may also rest on runs that weren't added for it."]}}